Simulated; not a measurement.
{"formula": "SrSnO3", "space_group": "Pnma", "property": "point defect", "of": {"defect": "interstitial Sr"}, "method": {"name": "HSE06 supercell at one k-point, with the atoms held where r²SCAN left them after a search in PBEsol, and corrected for its size", "program": "VASP 6.6.1, with our DFT code for the band gap and the permittivities, and pydefect 0.10.1 for the correction", "known_error": "This sort of defect wasn't checked systematically, but donors' levels deeper than 0.1 eV were 0.3 eV from measured ones on average, and anion vacancies' 0.5 eV."}, "notes": ["Charges from +2 to 0 were calculated, in a supercell of 80 atoms whose images lie 11.4 Å apart. There, at one mean-value k-point, away from Γ, VASP relaxed six defect structures with PBEsol, and then, with r²SCAN, the best at each charge that the defect held. A relaxation stops, often at its first step in the second functional, once it is predicted to gain under 4 meV more in the first or 8 meV in the second, and that gain is counted. One that runs out of steps may have up to 50 meV left. The size correction (after Kumagai and Oba) uses a static permittivity of 14.5 to 17.0 by axis.", "Only its likeliest places were calculated, so a lower one may have been missed. Only the nearest neighbours are listed, so longer bonds may be left out.", "The remaining notes are on the crystal's structure and ground state.", "The gap in r²SCAN is typically 20 to 30% too narrow, by our tests."], "caution": "Some of these results are doubtful; see the notes after them.", "values": {"host_band_gap_eV": 3.53, "stable_charges": [2, 1, 0], "further_charges_may_be_stable": true, "transition_levels": [{"charges": "+2/+1", "above_valence_band_eV": 3.46, "below_conduction_band_eV": 0.08, "kind": "shallow donor"}, {"charges": "+1/0", "above_valence_band_eV": 3.51, "below_conduction_band_eV": 0.02, "kind": "shallow donor"}]}, "structure": {"cell": {"a": 5.73, "b": 8.087, "c": 5.721}, "sites": [["Sr", "4c", 0.0268, 0.25, 0.4944], ["Sn", "4a", 0, 0, 0], ["O", "4c", 0.4865, 0.25, 0.5673], ["O", "8d", 0.2178, 0.5354, 0.7174]], "relaxed_in": "r²SCAN", "starting_structure": "a measured one from the Crystallography Open Database"}, "ground_state": {"method": "r²SCAN", "program": "our DFT code", "energy_above_hull_meV_per_atom": 0, "magnetic_order": "none"}, "notes_on_the_results": {"notes": ["VASP then ran HSE06 on two of the defect's structures and on the perfect cell, with the atoms held. Those are the states that were stable in r²SCAN or might become so, and the hybrid hasn't tested any other charge. The valence-band top is the perfect cell's highest level, moved by r²SCAN's step from its k-point to the true top, and the gap of 3.5 eV is HSE06's by our DFT code. These values leave out spin–orbit coupling, which hardly changes the ground state's gap.", "As the Fermi level rises through the gap, the defect's charge goes from +2 to +1, then 0. (+2/+1) is shallow: no deeper state of its electron was found, and a hydrogen-like model with a calculated band mass of 0.36 free-electron masses binds it by roughly 0.078 eV. (+1/0) is shallow: no deeper state of its electron was found, and a hydrogen-like model with a calculated band mass of 0.36 free-electron masses binds it by roughly 0.02 eV. No negative state was found to be stable in the gap.", "Counting from the valence-band top, the study from r²SCAN's energies, in the same gap, has (+2/+1) shallow, about 0.078 eV from the conduction-band bottom by a hydrogen-like model; (+1/0) shallow, about 0.02 eV from the conduction-band bottom by a hydrogen-like model.", "At a charge of +2, it has 6 O at 2.30 to 2.62 Å and 1 Sr at 2.51 Å, and one Sr atom has moved 1.4 Å away from it.", "In HSE06 some of the charge is in a band at a charge of +1, so that state is left out.", "No run was made at a negative charge, since the search stops where PBEsol shows no level of the defect's own for more electrons, so such a state isn't ruled out.", "These further numbers aren't settled. A state at a charge of +1 isn't counted, since some of the charge is in a band. If it is counted, then by HSE06's own states, at +2 and +1, (+2/+1) lies 0.24 eV inside the conduction band. The energy of so spread an electron depends on the cell. At its one k-point, the perfect crystal's lowest empty level lies 0.72 eV above the conduction-band bottom, and the electron gains up to 0.12 eV by exchange with itself.", "A shallow level's depth isn't the hybrid's own, since the model takes its mass and permittivity from the study in r²SCAN. HSE06 often makes so wide a gap too narrow, by a few tenths of an eV or, in the widest, by over 2 eV, so levels may lie further from one edge or both than is given, and one just inside the true gap may be missed."]}, "run_times": {"this_property": ["Our DFT code, r²SCAN single point (20 atoms, 36 k-points): 25 s on 4 vCPUs (Intel Xeon Platinum 8259CL).", "Our DFT code, HSE06 single point (20 atoms, 32 k-points): 49 s on 16 vCPUs (AMD EPYC).", "Our DFT code, r²SCAN single point with band energies (20 atoms, 64 k-points, bands at 4 k-points): 11 s on 16 vCPUs (AMD EPYC).", "Our DFT code, r²SCAN DFPT Γ-point phonons, permittivity and Born charges with their ground state (20 atoms, 72 k-points, further k-points of its own for the field's response): 73 s on 16 vCPUs (Intel Xeon).", "pydefect, finite-size charge corrections, 8 runs: 2 to 3 s each on 4 vCPUs, summing to 17 s.", "Its runs, timed or not, include those on the perfect crystal, and the semilocal search for the defect's structures."]}}